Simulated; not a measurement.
{"material": "HfW₂ on ZnO(000-1)", "family": "contacts to zinc oxide and gallium oxide", "design": {"semiconductor": "ZnO", "face": "(000-1)", "contact": "HfW2"}, "name": "HfW₂ on ZnO(000-1)", "semiconductor": "ZnO", "semiconductor_face": "(000-1)", "contact": "HfW2", "contact_structure": "relaxed from COD 1538989", "contact_space_group": "Fd-3m", "spin": "none, so any magnetic order is left out", "terminating_element": null, "segregated_element": null, "method": "Periodic cells of alternating semiconductor and contact, each with two interfaces and its own orientation of the contact, which takes the strain. The learned potential PET-MAD chose each cell's endings and arrangement. Our DFT code then relaxed all but the semiconductor's middle in r²SCAN (PAW, 480 eV). A barrier joins r²SCAN's Fermi level to the bulk's HSE06 band edges through the electrostatic potential in that middle, with spin–orbit coupling in the valence edge. It is the named face's, and the interface energy is the mean of that face's and the opposite one's. The interface energy is against the bulk semiconductor and the strained contact, whose strain energy is the learned potential's, at the chemical potentials given, which are in the middle of any range that is left free, and against the pure element for any added atoms. That with no reservoir has each cell at the potentials that favour it least, of those that the two crystals allow. A relaxation has settled once its forces are under 0.12 eV/Å and the next step promises under 0.03 eV, or once they are under 0.35 eV/Å and two steps have gained under 0.03 eV.", "check_against_measurements": {"summary": "This method failed its comparison with measurements on such contacts. Against published electron barriers of 28 contacts on ZnO and β-Ga₂O₃, it was 0.57 eV off (root mean square), and 0.28 eV too low on average. The difference between two contacts was 0.75 eV off, which is worse than the 0.25 eV of predicting none, as it makes barriers vary with the metal far more than measured ones do. Compounds and interface energies are unchecked. That comparison came before the search was made to favour stoichiometric faces, and a rerun of most of its cases was still worse than predicting none. The calculated gaps of ZnO and β-Ga₂O₃ are only 2.50 and 4.19 eV, against a measured 3.35 (as quoted in Allen's thesis, University of Canterbury, 2008) and 4.88 (as quoted by Mock et al., Physical Review B 96, 245205, 2017), so hole barriers are probably too low. So these values are this method's, and aren't known to be a real contact's.", "properties": {}}, "notes": ["on this polar face the barrier is rough, as the potential's slope in the semiconductor's middle is followed in a straight line to the face", "every interface is clean and at 0 K; the search lets the outer 3 to 4 Å of each crystal mix, which for a reactive metal can take up most or all of the contact, as that may be only 11 Å thick", "the search is short and can miss the lowest arrangement, and the barriers have no image lowering or band bending", "the k-mesh is shifted to leave out the zone's centre, so states at a band's very edge aren't sampled; a negative barrier means that the Fermi level lies in the band, and its size is rough", "VASP supplied the band edges' small steps from the k-mesh to the true extrema, and the spin–orbit shift", "in choosing the cells, any more or less O than a stoichiometric face has was priced at whichever end of the semiconductor's range of chemical potentials favours it least", "the search could add or remove outer atoms, so the element that meets the contact needn't be the one that usually ends this face"], "caution": "Some of these results are doubtful; see the notes after them.", "electron_barrier_eV": -0.03, "hole_barrier_eV": 2.53, "hse06_band_gap_eV": 2.5, "interface_energy_J_per_m2": -4.37, "interface_energy_with_no_reservoir_J_per_m2": -2.12, "values_are": "means over the cells", "cells_without_a_result": 0, "barrier_standard_error_eV": 0.27, "barrier_standard_error_is": "from the 0.27 eV by which such a contact's cells usually scatter", "chemical_potentials_against_the_elements_eV": {"Zn": -1.64, "O": -1.64, "Hf": -0.25, "W": -0.12}, "cells": [{"contact_face": "(111)", "contact_strains_percent": [4.6, 4.6], "area_angstrom2": 27.3, "formula": "Hf11O28W13Zn24", "electron_barrier_eV": -0.03, "hole_barrier_eV": 2.53, "interface_energy_J_per_m2": -4.37, "rough_electron_barrier_at_the_opposite_face_eV": -0.22, "depth_of_the_deepest_atom_whose_bonding_differs_from_the_bulks_angstrom": 5.2, "k_mesh": [6, 6, 1], "largest_force_eV_per_angstrom": 0.289, "relaxation_settled": true, "thickest_mixed_layer_angstrom": 1.5, "contact_atoms": 24, "contact_atoms_over_3.6_angstrom_from_the_semiconductors": 14, "structure_from_the_learned_potential": {"lattice_angstrom": [[4.858, 2.805, 0.0], [-4.858, 2.805, 0.0], [0.11, -0.825, 40.887]], "species": ["W", "W", "W", "Hf", "W", "Hf", "O", "O", "O", "Hf", "Hf", "O", "O", "O", "Zn", "Zn", "Zn", "Zn", "Zn", "Zn", "O", "O", "O", "Zn", "Zn", "Zn", "O", "O", "O", "Zn", "Zn", "Zn", "O", "O", "O", "Zn", "Zn", "Zn", "O", "O", "O", "Zn", "Zn", "Zn", "O", "O", "O", "Zn", "Zn", "Zn", "O", "O", "O", "Zn", "Zn", "Zn", "Hf", "O", "O", "O", "O", "Hf", "W", "Hf", "W", "W", "W", "Hf", "W", "Hf", "W", "W", "W", "Hf", "W", "Hf"], "cartesian_positions_angstrom": [[-2.09, 4.0, -15.611], [-4.507, 2.579, -15.602], [0.345, 2.578, -15.591], [-2.09, 1.259, -14.114], [1.21, 1.284, -13.579], [-0.524, 3.994, -13.177], [-1.64, 2.202, -12.106], [1.042, 2.925, -12.043], [0.188, 0.021, -11.922], [-3.26, 1.752, -10.722], [-0.05, 1.729, -10.592], [-3.454, 3.48, -9.683], [0.231, 3.5, -9.637], [-1.683, 1.101, -9.618], [-0.089, 4.248, -7.743], [-2.725, 3.337, -7.756], [2.733, 3.222, -7.762], [-1.615, 2.795, -5.59], [0.018, 0.024, -5.64], [1.594, 2.822, -5.619], [1.606, 0.963, -4.918], [-1.598, 0.938, -4.923], [-0.009, 3.74, -4.917], [1.619, 0.935, -2.929], [-1.619, 0.935, -2.929], [0.0, 3.74, -2.929], [-1.619, 2.805, -2.296], [0.0, 0.0, -2.296], [1.619, 2.805, -2.296], [-1.619, 2.805, -0.316], [0.0, 0.0, -0.316], [1.619, 2.805, -0.316], [1.619, 0.935, 0.316], [-1.619, 0.935, 0.316], [0.0, 3.74, 0.316], [1.619, 0.935, 2.296], [-1.619, 0.935, 2.296], [0.0, 3.74, 2.296], [-1.619, 2.805, 2.929], [0.0, 0.0, 2.929], [1.619, 2.805, 2.929], [-1.64, 2.812, 4.888], [0.016, 0.006, 4.895], [1.618, 2.778, 4.893], [1.62, 0.929, 5.605], [-1.622, 0.935, 5.513], [-0.002, 3.734, 5.515], [-0.01, 3.722, 7.453], [-1.628, 0.949, 7.452], [-3.23, 3.725, 7.591], [-0.028, 5.594, 8.127], [1.62, 2.819, 8.148], [-1.598, 2.786, 8.203], [4.342, 2.559, 10.018], [1.647, 3.254, 10.075], [-1.136, 2.565, 10.146], [0.126, 3.974, 12.404], [-0.25, 0.255, 12.999], [-2.906, 1.789, 13.009], [-1.575, 3.811, 13.67], [0.835, 2.415, 13.679], [2.839, 3.067, 14.092], [-3.576, 3.173, 14.468], [-0.369, 3.123, 15.335], [-0.337, 0.353, 16.675], [-2.78, 1.76, 16.677], [2.08, 1.756, 16.812], [-0.34, 3.172, 18.392], [2.901, 3.177, 18.866], [-3.581, 3.168, 19.396], [-1.152, 4.57, 21.015], [1.278, 3.171, 21.016], [-1.156, 1.762, 21.005], [-3.587, 3.166, 22.639], [-0.345, 3.174, 23.15], [2.892, 3.169, 23.65]]}, "structure_relaxed_in_r2scan": {"lattice_angstrom": [[4.858, 2.805, 0.0], [-4.858, 2.805, 0.0], [0.145, -0.85, 40.81]], "species": ["W", "W", "W", "Hf", "W", "Hf", "O", "O", "O", "Hf", "Hf", "O", "O", "O", "Zn", "Zn", "Zn", "Zn", "Zn", "Zn", "O", "O", "O", "Zn", "Zn", "Zn", "O", "O", "O", "Zn", "Zn", "Zn", "O", "O", "O", "Zn", "Zn", "Zn", "O", "O", "O", "Zn", "Zn", "Zn", "O", "O", "O", "Zn", "Zn", "Zn", "O", "O", "O", "Zn", "Zn", "Zn", "Hf", "O", "O", "O", "O", "Hf", "W", "Hf", "W", "W", "W", "Hf", "W", "Hf", "W", "W", "W", "Hf", "W", "Hf"], "cartesian_positions_angstrom": [[-2.089, 4.035, -15.6], [-4.516, 2.619, -15.6], [0.355, 2.622, -15.593], [-2.063, 1.315, -14.14], [1.237, 1.264, -13.558], [-0.471, 4.008, -13.193], [-1.639, 2.172, -12.065], [1.02, 2.925, -12.0], [0.233, 0.024, -11.899], [-3.256, 1.734, -10.698], [-0.055, 1.723, -10.586], [-3.482, 3.456, -9.633], [0.263, 3.468, -9.575], [-1.676, 1.128, -9.568], [-0.101, 4.081, -7.696], [-2.782, 3.376, -7.747], [2.818, 3.208, -7.735], [-1.613, 2.787, -5.614], [0.01, -0.0, -5.649], [1.597, 2.8, -5.605], [1.605, 0.938, -4.912], [-1.598, 0.93, -4.918], [-0.01, 3.727, -4.903], [1.619, 0.935, -2.929], [-1.619, 0.935, -2.929], [0.0, 3.74, -2.929], [-1.619, 2.805, -2.296], [0.0, 0.0, -2.296], [1.619, 2.805, -2.296], [-1.619, 2.805, -0.316], [0.0, 0.0, -0.316], [1.619, 2.805, -0.316], [1.619, 0.935, 0.316], [-1.619, 0.935, 0.316], [0.0, 3.74, 0.316], [1.619, 0.935, 2.296], [-1.619, 0.935, 2.296], [0.0, 3.74, 2.296], [-1.619, 2.805, 2.929], [0.0, 0.0, 2.929], [1.619, 2.805, 2.929], [-1.646, 2.823, 4.901], [0.008, 0.018, 4.906], [1.612, 2.79, 4.905], [1.612, 0.94, 5.596], [-1.629, 0.945, 5.508], [-0.009, 3.746, 5.508], [-0.021, 3.748, 7.462], [-1.643, 0.969, 7.463], [-3.248, 3.748, 7.606], [-0.048, 5.616, 8.122], [1.606, 2.843, 8.131], [-1.61, 2.809, 8.169], [4.364, 2.568, 10.037], [1.59, 3.241, 10.08], [-1.187, 2.583, 10.137], [0.141, 3.948, 12.41], [-0.25, 0.22, 13.064], [-2.902, 1.753, 13.083], [-1.571, 3.774, 13.676], [0.839, 2.384, 13.689], [2.836, 3.011, 14.156], [-3.538, 3.204, 14.423], [-0.392, 3.049, 15.348], [-0.323, 0.33, 16.717], [-2.775, 1.751, 16.719], [2.093, 1.737, 16.815], [-0.328, 3.156, 18.382], [2.915, 3.164, 18.883], [-3.57, 3.154, 19.413], [-1.132, 4.571, 20.991], [1.295, 3.169, 20.99], [-1.134, 1.764, 20.992], [-3.562, 3.17, 22.59], [-0.328, 3.172, 23.098], [2.911, 3.17, 23.607]]}}], "notes_on_the_results": {"notes": ["in cell 1 one or more of the contact's atoms have at least four O neighbours, as in their oxide, which the mixed layer's thickness can miss; the barrier is that of this reacted interface", "in cell 1 the two interfaces together hold much more O than the semiconductor's formula gives, as the search could add and remove atoms; a real contact with less O to draw on could have another barrier", "at electron barriers under 0.37 eV the Fermi level is inside r²SCAN's own conduction band, whose electrons may hold the barrier up", "a negative interface energy may mean that the two crystals gain by reacting, or may come from where a free chemical potential was put in its range. The barrier is that of the arrangements found, and another search could give a different one", "the search could add or remove atoms at the chemical potentials given, as if from a reservoir, and the interface energy includes what that gained; had the two crystals been their only source, with pure elements left over, the same cells would give −2.12 J/m², or less if those elements reacted in turn"]}, "run_times": ["structure search with the learned potential PET-MAD (76 atoms): 568 s on 16 vCPUs (AMD EPYC).", "r²SCAN relaxation in our DFT code (76 atoms): 184 s on 16 vCPUs (AMD EPYC).", "r²SCAN single point in our DFT code (76 atoms): 454 s on 16 vCPUs (Intel Xeon)."]}